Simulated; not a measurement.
{"property": "core-level binding energies and their shifts (XPS)", "surface": "bare β-Ga₂O₃(010)", "species": "pyridine (pyridine), adsorbed whole. Its N is bonded to 1 Ga of the surface.", "structure_from": "r²SCAN+rVV10 in our DFT code relaxed it, after a search with a learned potential. It's the lowest structure found in which the adsorbate stays whole, and its reactions, which may lead lower, weren't searched for. In that functional it lies at -2.17 eV from the clean slab and the free adsorbate.", "series": ["Core levels after adsorption of pyridine on bare oxides, changing the oxide", "Core levels after adsorption of pyridine on β-Ga₂O₃(010), changing how the surface is ended"], "slab": "The slab was cut from the bulk crystal, with 6 planes, of which the lowest 2 are held. Its back is bare and relaxed. Here its cell has 48 Ga, 72 O, 5 C, N and 5 H in all, on 1.37 nm², which makes 0.73 of the added species per nm². The clean face is metastable, as a rearranged form of a slab of 120 atoms lies about 1.2 eV lower in r²SCAN+rVV10.", "definition": "A binding energy is the energy that takes one electron out of that atom's core shell, with the other electrons relaxed and the nuclei held, as in the main line of an X-ray photoelectron spectrum (XPS). It counts from the clean face's vacuum level, with the substrate's own lines held where they are on the clean face, as spectra are aligned in practice. A measured spectrum counts from the sample's Fermi level, and so lies several eV lower, so it's the distances between the lines here, the substrate's included, that compare with one. A shift is this line less the other, so that a positive one is a higher binding energy. Its initial-state part is the change in the depth of the shell's Kohn–Sham level without a hole, and its final-state part is the rest, which is negative where the hole is better screened. Satellites, multiplets and vibrations are left out.", "method": "Plane-wave PAW DFT in VASP 6.6.1, in r²SCAN, HSE06 and PBEsol, all on that one structure, with a cutoff of 450 eV, real-space projectors, Gaussian smearing of 0.05 eV, the Γ point, and the Coulomb kernel cut off across the vacuum. The PAW files are Ga_d, O, C, N_GW and H. Each energy is the difference of two self-consistent total energies, with and without the hole (ΔSCF). The hole is spherical and has no spin, and the rest of the core is frozen. The runs have no spin. The electron leaves the slab. Our own classical correction turns the thin slab, with a hole in every cell, into a thick solid with one hole. It treats the hole as a charge in a layered dielectric (after Komsa and Pasquarello, Phys. Rev. Lett. 110, 095505, 2013), whose permittivity is the slab's own answer to a field in r²SCAN. With a hole the bands' fillings are held, with few or no empty bands, so VASP's warnings of too few bands and of their order are expected. The energy is minimised until a step gains under 3 meV, or for at most 16 steps (twice, if those still gain over 30), in PBEsol from the ground state's orbitals, and then in each other functional from the last one's. That aims at the state which grows out of the ground state, though where the hole pulls an empty level down, electrons can drift into it. Charges are Bader's, from critic2, and count the hole's own. They're only a rough guide to a shift, since a hole makes its atom's basin swell, and the border between two atoms of one element moves easily. So a species' gain of Bader electrons overstates what the hole draws from the slab, most of all where its atom is bonded to the surface. A bond here is a distance within about 0.4 Å of the sum of two covalent radii.", "scale": "The calculation gives only differences, so each functional is made to match one measured line of each element, which no shift depends on: N 1s at 405.52 eV in NH3 gas (as given by Jana and Herbert, 2023); C 1s at 290.84 eV in CH4 gas (as given by Wang and Chong, 2025); Ga 2p3/2 at 1116.4 eV from the Fermi level in gallium (as given by the X-Ray Data Booklet), with HSE06 made to match r²SCAN on GaMe3 gas instead; O 1s at 539.9 eV in H2O gas (as given by Ozaki et al., 2016). ", "known_errors": "Our lab check was on OH, water and small molecules on oxides, half of them on TiO₂. r²SCAN missed 14 measured shifts between two lines of one element in one sample by 0.30 eV on average, or 11% of their mean size (HSE06 by 0.31 eV and PBEsol by 0.29 eV), and by 1.1 at most, and had the right sign in 14 of the 14 of 0.2 eV or more. It missed 4 distances between lines of unlike elements by 0.34 eV on average, or 0.16% (HSE06 by 0.26 eV and PBEsol by 0.53 eV), and by 0.5 at most. That met our own marks. It had no case like this one, with such a species on this sort of substrate, so these values' errors may be larger. The scale of Ga is set in a metallic crystal, and carries over to other materials less well. On such scales r²SCAN's binding energies of gases were off from measurements by -0.1 to +0.1 eV for Sn, -1.2 to -0.3 eV for Ti, -1.1 to -0.3 eV for Cr, +0.3 to +0.4 eV for Fe and +0.2 to +0.9 eV for Co (at most 0.3%), and no other element was tested. A distance between such a line and another element's has that error too, and shifts between like compounds should be surer. On the molecules by which we chose the PAW files, r²SCAN's shifts differed on average from those of all-electron PySCF, whose whole core relaxes, by 0.04 eV for N (1%; 8 molecules; 0.02 eV in the final-state part alone), 0.05 eV for C (1%; 10 molecules; 0.03 eV in the final-state part alone), 0.04 eV for Ga (2%; 4 molecules; 0.29 eV in the final-state part alone) and 0.03 eV for O (2%; 8 molecules; 0.05 eV in the final-state part alone). In tests on a few insulators and semiconductors, a line moved by 0.03 eV on average and 0.16 at most with the holes twice as far apart, at the same coverage (21 holes, in PBEsol); by 0.03 eV on average and 0.10 at most with a thicker slab (9 holes, in PBEsol); by 0.01 eV on average and 0.08 at most with a finer k-mesh (15 holes, in PBEsol); by 0.03 eV on average and 0.13 at most with a cutoff of 600 eV and exact projectors (9 holes, in r²SCAN). Between our thin slabs of one compound, the distance of the substrate's own lines from each other varies by up to about 0.4 eV (0.7 in SrTiO₃). No shift of a surface species from a free molecule was checked against measurements, and such a one also has the error of the face's vacuum level. The lines are for this coverage, and include the field of the species in the other cells. In three PBEsol tests outside metals, a quarter of the coverage moved a line by 0.14 to 0.37 eV, or 14 to 27% of the species' change to the vacuum level. A line also depends on its structure: bonds 0.02 Å shorter moved one molecule's Hf 4f by 0.22 eV.", "substrate": {"about": "Its own lines are of a hole on one atom near the clean slab's middle, which is only 4 Å under its outermost atoms, moved by their initial-state shifts to the mean of that element's atoms there.", "binding_energy_eV": {"Ga 2p3/2": {"r²SCAN": 1123.11, "HSE06": 1123.21, "PBEsol": 1122.89}, "O 1s": {"r²SCAN": 536.34, "HSE06": 536.29, "PBEsol": 536.42}}, "standard_deviation_of_those_atoms'_levels_in_r²SCAN_eV": {"Ga": 0.11, "O": 0.21}, "electronic_permittivity_in_the_slab's_middle_in_r²SCAN": 3.9, "change_of_the_vacuum_level_from_the_clean_face's_in_r²SCAN_eV": -1.26}, "lines": [{"line": "N 1s", "atom": "N1", "which_is": "N in pyridine, bonded to 2 C, and to Ga of the surface", "atoms_like_it_with_itself": 1, "bond_lengths_ang": {"C": [1.33, 1.35], "surface Ga": [2.02]}, "height_over_the_clean_face's_outermost_heavy_atom_ang": 1.5, "doubt": "Its energy was slow to settle, probably as electrons drifted into a level that the hole pulls down. So every functional's value may include some or all of that transfer, and a measured line may be split, or lie higher. ", "binding_energy_eV": {"r²SCAN": 406.24, "HSE06": 406.37, "PBEsol": 406.26}, "shifts": [{"from": "free pyridine's N bonded to 2 C", "eV": {"r²SCAN": 1.66, "HSE06": 1.75, "PBEsol": 1.58}, "initial-state_part_in_r²SCAN_eV": 3.24, "final-state_part_in_r²SCAN_eV": -1.58}], "in_r²SCAN": {"bader_charge_without_and_with_the_hole_e": [-1.35, -1.23], "species'_gain_of_bader_electrons_with_the_hole": 0.28, "correction_for_the_hole's_images_already_included_eV": 2.48}}, {"line": "C 1s", "atom": "C2", "which_is": "C in pyridine, bonded to H, N and C", "atoms_like_it_with_itself": 2, "bond_lengths_ang": {"H": [1.09], "N": [1.35], "C": [1.38]}, "height_over_the_clean_face's_outermost_heavy_atom_ang": 1.8, "binding_energy_eV": {"r²SCAN": 292.15, "HSE06": 292.27, "PBEsol": 292.14}, "shifts": [{"from": "free pyridine's C bonded to H, N and C", "eV": {"r²SCAN": 0.82, "HSE06": 0.87, "PBEsol": 0.74}, "initial-state_part_in_r²SCAN_eV": 2.14, "final-state_part_in_r²SCAN_eV": -1.32}], "in_r²SCAN": {"bader_charge_without_and_with_the_hole_e": [0.28, -0.78], "species'_gain_of_bader_electrons_with_the_hole": 0.2, "range_of_the_like_atoms'_initial-state_shifts_from_this_one_eV": [0.0, 0.18], "correction_for_the_hole's_images_already_included_eV": 2.52}}, {"line": "C 1s", "atom": "C3", "which_is": "C in pyridine, bonded to H and 2 C", "atoms_like_it_with_itself": 3, "bond_lengths_ang": {"H": [1.08], "C": [1.38, 1.39]}, "height_over_the_clean_face's_outermost_heavy_atom_ang": 2.7, "binding_energy_eV": {"r²SCAN": 291.53, "HSE06": 291.63, "PBEsol": 291.53}, "shifts": [{"from": "free pyridine's C bonded to H and 2 C (the one at 290.70 eV in r²SCAN, 1.39 and 1.39 Å from its heavy neighbours)", "eV": {"r²SCAN": 0.83, "HSE06": 0.89, "PBEsol": 0.72}, "initial-state_part_in_r²SCAN_eV": 2.04, "final-state_part_in_r²SCAN_eV": -1.21}], "in_r²SCAN": {"bader_charge_without_and_with_the_hole_e": [0.04, -1.26], "species'_gain_of_bader_electrons_with_the_hole": 0.21, "range_of_the_like_atoms'_initial-state_shifts_from_this_one_eV": [-0.03, 0.27], "correction_for_the_hole's_images_already_included_eV": 2.57}}, {"line": "Ga 2p3/2", "atom": "Ga4", "which_is": "surface Ga bonded to 3 O, and to N of the species", "atoms_like_it_with_itself": 1, "bond_lengths_ang": {"O": [1.76, 1.84, 1.87], "species N": [2.02]}, "height_over_the_clean_face's_outermost_heavy_atom_ang": -0.1, "binding_energy_eV": {"r²SCAN": 1123.0, "HSE06": 1123.08, "PBEsol": 1122.83}, "shifts": [{"from": "the substrate's own line", "eV": {"r²SCAN": -0.11, "HSE06": -0.13, "PBEsol": -0.06}, "initial-state_part_in_r²SCAN_eV": -0.05, "final-state_part_in_r²SCAN_eV": -0.06}], "in_r²SCAN": {"bader_charge_without_and_with_the_hole_e": [1.85, 2.24], "correction_for_the_hole's_images_already_included_eV": 2.25}}], "agreement_of_the_functionals": {"shifts_whose_sign_they_agree_on": 3, "shifts_whose_sign_they_disagree_on": 0, "other_shifts_within_0.1_eV_of_zero_in_one_or_more": 1, "their_mean_span": "0.14 eV, or 16% of the shifts' mean size"}, "clean_face's_top_atoms'_binding_energies_in_r²SCAN_eV": ["Ga bonded to 3 O, 0.4 Å deep: 1123.61", "Ga bonded to 4 O, 0.4 Å deep: 1123.31", "Ga bonded to 6 O, 1.5 Å deep: 1123.10", "Ga bonded to 4 O, 1.5 Å deep: 1122.93"], "structure": {"about": "In Å, with z along the outward normal. The atoms with lines are numbered, and the rest of the species and the slab's nearest atoms follow.", "cell_ang": [[11.595, 0.0, 0.0], [-2.913, 11.854, 0.0], [0.0, 0.0, 22.0]], "atoms": ["N1 0.00 0.00 0.00", "C2 1.33 0.01 0.23", "C3 1.90 0.88 1.14", "Ga4 -0.66 -1.03 -1.60", "C 1.07 1.76 1.84", "C -0.80 0.82 0.69", "C -0.29 1.71 1.63", "H 1.49 2.47 2.54", "H 2.97 0.88 1.28", "H 1.92 -0.73 -0.31", "H -1.85 0.77 0.46", "H -0.97 2.37 2.15", "O -2.28 -1.71 -1.47", "O 0.79 -2.15 -1.66", "O -0.61 0.13 -3.07", "O 3.43 -1.76 -1.54", "O -1.99 2.13 -1.54", "Ga 2.19 1.60 -1.88", "Ga 2.27 -1.73 -3.02", "O 2.06 0.24 -3.10", "O 0.66 2.49 -1.56", "Ga -0.69 -0.85 -4.66", "Ga -3.38 -1.70 -2.94", "Ga -3.61 1.66 -1.97", "O 3.81 2.08 -1.51", "Ga 0.67 -3.96 -1.99", "O -0.64 -3.82 -3.32", "Ga -0.85 2.04 -3.03", "O -2.32 -1.69 -4.58", "O 0.86 -1.90 -4.67", "Ga 5.06 -1.33 -1.95"]}, "run_times": ["the ground state of a slab in VASP, in PBEsol and then r²SCAN and then HSE06, with its answer to a field (131 atoms): 3,446 s on 16 vCPUs (Intel Xeon).", "a core hole of a slab in VASP, in PBEsol and then r²SCAN and then HSE06, 4 runs (131 atoms): 2,005 to 2,308 s each on 16 vCPUs (AMD EPYC, Intel Xeon)."]}